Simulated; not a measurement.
{"material": "amorphous Ta₂O₅", "defect": "Al in place of Ta", "method": "These results are calculated by density functional theory, in the hybrid HSE06 unless a key names another functional. The film is modelled by 6 periodic cells, with no surface, which were chosen from 8 for a low energy and a wide gap. First the learned potential PET-MAD-S 1.6 quenched them from the melt at about 70 K/ps, with springs to keep hot anions from pairing. r²SCAN then aged each by keeping whichever of over 100 local disturbances lowered it, and r²SCAN+rVV10 relaxed it to zero stress. Plain r²SCAN then relaxed its atoms once more. Each site is a random Ta atom of a cell. The film only relaxes about the defect, and isn't melted or annealed with it, so an impurity that was there during growth may be bonded otherwise. Our plane-wave PAW DFT code relaxed each charge at fixed volume and spin, first in r²SCAN (500 eV) from distorted starts and from the neighbouring charges' structures, and then in HSE06 (450 eV) from the best of those, at Γ. Spin–orbit coupling and zero-point motion are left out. Charged cells have Kumagai and Oba's correction, and vertical levels that of Gake et al., both in our own code, with the film's dielectric constants from perturbation theory in r²SCAN, at Γ in one to three of its cells.", "known_error": "In our tests, mostly on vacancies, H and main-group guests in oxides and nitrides, a site's thermodynamic level in HSE06 moved by 0.05 eV in VASP at the same structures (root mean square), by 0.2 in a cell four times as large, and by 0.2 with 60% more starts, which moved a mean of six sites by 0.1. Most hardly moved, and a few by 1 eV or more. Those starts moved HSE06's vertical levels by 0.4 eV, and formation energies in both HSE06 and r²SCAN by 0.2, apart from two sites in Si₃N₄. Where we compared them, HSE06's gaps of such cells lay from about 1.5 eV under measured ones (SiO₂ and AlN) to about 1 over (Nb₂O₅), so whether a level near an edge is in a real film's gap isn't settled.", "check_against_measurements": "In HSE06, eleven vertical levels in amorphous oxides were 0.9 eV from measured absorption, photoemission and detrapping energies (root mean square), which misses our bar of 0.6, though an absorption also has the attraction that these leave out. The error in a change was 1.2 eV, against 2.1 for predicting none. HSE06's thermodynamic levels in two silicate glasses failed against redox potentials in melts: under 80% of pairs were in order, and changes were worse than predicting none. A melt compensates each charge and these cells don't, and the errors follow the defect's charge, by about 1 eV for each unit.", "definitions": "A level is the Fermi level at which two relaxed charges are equal in energy, whatever barrier lies between them. A vertical level keeps the atoms of its first charge, and has no attraction between electron and hole. Each method's edges are its own highest filled and lowest empty levels of the same cell with nothing added. They can be tail states, and they and the film's own traps can lie on the miscoordinated atoms that a fast quench leaves. U is the level at which a charge gains an electron less that at which it loses one. It is given only at sites where every carrier is on or beside the defect, and the spin on the Al changes in both steps with no bond between anions made or broken, so its mean needn't be the difference of the mean levels. A carrier counts as spread if under about half of it lies in a sphere of 15 atoms' volume. So small a cell can't hold a shallow, hydrogen-like state. A state with no unpaired electron is spin-restricted. Each method has its own state of each charge, which is the lowest that it found, except that one with a spread carrier has to be 0.7 eV lower to count, and one with a carrier trapped elsewhere 0.5 eV. Charges that weren't tried can be lower, as the film itself can trap further carriers. A bond is any contact within 0.45 Å of the covalent radii's sum that no third atom bridges at over 80°. Formation energies have the Fermi level at the method's own valence edge, and exchange atoms with fcc Al and bcc Ta. They leave out what the glass itself gained, where undoing the defect shows a gain. If the Al held all the change, its formal valence would be the charge plus 5. An atom's spin or share is that in its Voronoi cell.", "charges_tried": ["0", "−1", "−2"], "site": "1 of 6", "place_angstrom": [8.88, 4.51, 4.22], "bonds_of_the_Ta_that_was_there_in_r2scan": "O at 1.88, O at 1.91, O at 1.94, O at 2.00, O at 2.02, O at 2.05 Å", "the_host_cells_atoms_by_number_of_bonds_in_r2scan": {"O": {"2": 53, "3": 22}, "Ta": {"5": 9, "6": 20, "7": 1}}, "structure_before_relaxing_made_from_the_r2scan_host": {"lattice_angstrom": [[11.413, -0.349, -0.217], [-0.349, 11.32, 0.13], [-0.217, 0.13, 11.125]], "positions_angstrom": {"O1": [8.39, 8.03, 9.64], "O2": [5.21, 3.06, 1.51], "O3": [7.69, 10.3, 8.72], "O4": [4.25, 1.83, 8.13], "O5": [6.27, 1.08, 4.28], "O6": [5.85, 6.81, 9.1], "O7": [4.13, 5.44, 6.31], "O8": [10.69, 1.02, 4.06], "O9": [8.63, 0.53, 6.04], "O10": [5.92, 9.08, 10.5], "O11": [3.2, 9.25, 10.87], "O12": [-0.06, 3.34, 7.17], "O13": [9.57, 10.36, 0.02], "O14": [6.86, 10.73, 1.04], "O15": [0.57, 10.47, 2.25], "O16": [1.5, 1.7, 1.94], "O17": [8.65, 8.27, 1.44], "O18": [6.28, 3.87, 9.94], "O19": [6.14, 5.51, 0.68], "O20": [3.11, 7.39, 8.04], "O21": [9.28, 5.94, 2.8], "O22": [1.87, -0.03, 10.65], "O23": [9.98, 3.54, 9.46], "O24": [7.25, 4.32, 3.04], "O25": [9.88, 3.52, 2.8], "O26": [8.43, 2.85, 4.96], "O27": [3.79, 1.83, 3.54], "O28": [4.26, 0.06, 5.82], "O29": [0.79, 9.4, 8.11], "O30": [2.76, 4.32, 2.14], "O31": [4.85, 0.27, 10.2], "O32": [7.99, 2.65, 7.74], "O33": [5.07, 8.6, 1.82], "O34": [8.62, 4.3, 0.26], "O35": [10.56, 4.83, 5.13], "O36": [10.38, 7.06, 7.51], "O37": [-0.1, 9.56, 10.89], "O38": [4.64, -0.11, 1.82], "O39": [7.36, 7.9, 7.12], "O40": [9.51, 7.58, 5.26], "O41": [2.03, 5.76, 4.74], "O42": [10.84, 8.05, 3.03], "O43": [1.51, 5.67, 7.2], "O44": [3.31, 2.27, -0.01], "O45": [3.38, 6.04, 10.67], "O46": [-0.06, 10.22, 5.11], "O47": [5.37, 9.81, 4.08], "O48": [7.79, 2.05, 1.37], "O49": [1.08, 4.5, 9.56], "O50": [0.58, 5.94, 2.25], "O51": [5.66, 3.14, 6.14], "O52": [4.26, 6.37, 3.05], "O53": [8.23, 5.36, 8.29], "O54": [10.3, 0.76, 1.53], "O55": [6.51, 0.71, 7.27], "O56": [1.75, 1.97, 8.68], "O57": [1.31, 8.18, 5.63], "O58": [0.87, 3.44, 4.14], "O59": [4.16, 7.89, 5.22], "O60": [0.0, 1.75, 10.65], "O61": [-0.08, 3.71, 1.16], "O62": [7.08, 7.5, 3.71], "O63": [2.76, 10.75, 8.67], "O64": [1.24, 7.51, 9.92], "O65": [10.34, 6.47, 0.13], "O66": [8.16, 1.45, 9.95], "O67": [2.15, 7.98, 2.87], "O68": [8.76, 9.84, 3.85], "O69": [7.89, 5.47, 5.55], "O70": [9.85, 9.88, 6.76], "O71": [5.2, 9.53, 7.87], "O72": [10.32, 0.97, 8.2], "O73": [2.59, 10.44, 4.03], "O74": [3.85, 4.58, 8.75], "O75": [2.52, 3.27, 6.22], "Ta76": [1.1, 9.34, 3.69], "Ta77": [3.37, 2.61, 1.91], "Ta78": [4.61, 0.02, 3.74], "Ta79": [1.64, 9.44, 9.86], "Ta80": [-0.04, 2.52, 2.77], "Ta81": [3.16, 1.22, 9.7], "Ta82": [5.29, 7.96, 3.55], "Ta83": [5.01, 10.03, 0.52], "Ta84": [5.13, 5.49, 10.12], "Ta85": [-0.27, 8.85, 6.7], "Ta86": [9.63, 10.88, 5.09], "Ta87": [9.72, 8.22, -0.1], "Ta88": [4.08, 3.7, 7.03], "Ta89": [6.92, 3.82, 1.33], "Ta90": [2.92, 6.97, 6.23], "Ta91": [0.11, 2.85, 9.08], "Ta92": [0.8, 4.33, 5.88], "Ta93": [10.36, 4.92, 1.32], "Ta94": [4.39, 11.24, 7.65], "Ta95": [8.16, 3.8, 9.28], "Ta96": [2.38, 6.06, 2.94], "Ta97": [8.63, 6.63, 6.84], "Ta98": [8.56, 0.57, 0.56], "Ta99": [8.53, 0.69, 8.09], "Ta100": [6.61, 8.67, 8.83], "Ta101": [0.32, 0.05, 0.55], "Ta102": [9.0, 7.9, 3.32], "Ta103": [2.12, 6.02, 9.21], "Ta104": [7.01, 1.89, 5.72], "Al105": [8.88, 4.51, 4.22]}}, "gap_in_hse06_ev": 4.85, "gap_in_r2scan_ev": 3.75, "levels": [{"charges": "0/−1", "above_valence_edge_in_hse06_ev": 2.32, "below_conduction_edge_in_hse06_ev": 2.54, "above_valence_edge_in_r2scan_ev": 1.38, "notes_on_hse06": ["Here a carrier lies mainly on the film's atoms beyond the defect's first neighbours at charge 0, in a trap that the film has anyway or that the defect made."]}, {"charges": "−1/−2", "above_valence_edge_in_hse06_ev": 0.98, "below_conduction_edge_in_hse06_ev": 3.87, "above_valence_edge_in_r2scan_ev": 0.26, "notes_on_hse06": ["Here the spin changes on the atoms beside the Al, and hardly on the Al itself."]}, {"charges": "0/−2", "above_valence_edge_in_hse06_ev": 1.65, "below_conduction_edge_in_hse06_ev": 3.2, "above_valence_edge_in_r2scan_ev": 0.82, "notes_on_hse06": ["Here a carrier lies mainly on the film's atoms beyond the defect's first neighbours at charge 0, in a trap that the film has anyway or that the defect made."]}], "vertical_levels": [{"from_charge": "−1", "to_charge": "−2", "above_valence_edge_in_hse06_ev": 2.75, "below_conduction_edge_in_hse06_ev": 2.1}], "states_in_hse06": [{"charge": "0", "unpaired_electrons": 0, "carriers": "some trapped elsewhere in the film", "lowest_of_the_charges_tried_at_fermi_levels": "below 1.65 eV", "formation_energy_in_r2scan_ev": 3.67, "bonds_of_the_added_Al": "O at 1.79, O at 1.82, O at 1.90, O at 1.92, O at 1.95, O at 2.01 Å", "new_bonds_between_anions": ["O50–O61 at 1.45 Å"], "trapped_pairs": [{"what": "two holes, in a new bond", "mainly_on": [{"atom": "O50", "from_the_added_atom_angstrom": 4.0, "bonds": "O at 1.45, Ta at 2.06, Ta at 2.14 Å"}, {"atom": "O61", "from_the_added_atom_angstrom": 4.2, "bonds": "O at 1.45, Ta at 2.04, Ta at 2.41 Å"}]}], "other_minima": [{"uncorrected_energy_over_this_in_hse06_ev": 0.51, "unpaired_electrons": 0, "carriers": "on or beside the defect"}, {"uncorrected_energy_over_this_in_hse06_ev": 0.64, "unpaired_electrons": 0, "carriers": "on or beside the defect"}, {"uncorrected_energy_over_this_in_hse06_ev": 1.22, "unpaired_electrons": 2}, {"uncorrected_energy_over_this_in_hse06_ev": 1.64, "unpaired_electrons": 2, "carriers": "on or beside the defect"}, {"uncorrected_energy_over_this_in_hse06_ev": 1.69, "unpaired_electrons": 2, "carriers": "on or beside the defect"}], "unpaired_electrons_tried_in_either_method": [0, 2], "starts": {"HSE06": 6, "r²SCAN": 17}, "largest_force_ev_per_angstrom": 0.019, "relaxed_positions_of_atoms_that_moved_over_0.15_angstrom": {"O2": [5.19, 2.94, 1.83], "O16": [1.35, 1.77, 1.9], "O19": [5.97, 5.35, 0.68], "O23": [9.9, 3.48, 9.6], "O27": [3.57, 1.62, 3.59], "O50": [0.62, 5.48, 2.02], "O61": [0.29, 4.25, 1.32], "O65": [10.37, 6.6, 0.3], "O67": [1.87, 7.77, 2.74], "O69": [8.07, 5.47, 5.4], "O73": [2.73, 10.14, 3.94], "Ta80": [-0.13, 2.53, 2.95], "Ta87": [9.68, 8.36, 0.0], "Ta89": [6.82, 3.78, 1.46], "Ta93": [10.03, 5.05, 1.32], "Ta97": [8.67, 6.55, 6.72]}}, {"charge": "−1", "unpaired_electrons": 1, "carriers": "on or beside the defect", "formation_energy_in_r2scan_ev": 5.05, "correction_included_in_hse06_ev": 0.26, "bonds_of_the_added_Al": "O at 1.79, O at 1.81, O at 1.84, O at 1.86, O at 1.96, O at 2.02 Å", "atoms_with_most_spin": [{"atom": "O35", "spin": 0.87, "from_the_added_atom_angstrom": 2.0, "bonds": "Al at 2.02, Ta at 2.04 Å"}], "other_minima": [{"uncorrected_energy_over_this_in_hse06_ev": -0.26, "unpaired_electrons": 1, "carriers": "some trapped elsewhere in the film"}, {"uncorrected_energy_over_this_in_hse06_ev": 0.14, "unpaired_electrons": 1}, {"uncorrected_energy_over_this_in_hse06_ev": 0.2, "unpaired_electrons": 1}], "unpaired_electrons_tried_in_either_method": [1], "starts": {"HSE06": 4, "r²SCAN": 10}, "largest_force_ev_per_angstrom": 0.042, "relaxed_positions_of_atoms_that_moved_over_0.15_angstrom": {"O35": [10.6, 4.74, 4.98], "O69": [8.18, 5.43, 5.45], "Al105": [8.82, 4.46, 4.07]}}, {"charge": "−2", "unpaired_electrons": 0, "lowest_of_the_charges_tried_at_fermi_levels": "above 1.65 eV", "formation_energy_in_r2scan_ev": 5.31, "correction_included_in_hse06_ev": 0.64, "bonds_of_the_added_Al": "O at 1.80, O at 1.82, O at 1.86, O at 1.93, O at 1.93, O at 1.97 Å", "unpaired_electrons_tried_in_either_method": [0], "starts": {"HSE06": 2, "r²SCAN": 9}, "largest_force_ev_per_angstrom": 0.042, "relaxed_positions_of_atoms_that_moved_over_0.15_angstrom": {"O26": [8.34, 2.97, 4.94], "O69": [8.03, 5.49, 5.4], "Ta97": [8.67, 6.54, 6.72]}}]}